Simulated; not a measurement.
{"formula": "Cs4Rb3KH8", "space_group": "R-3m", "property": "band gap", "method": {"name": "HSE06, without phonons or spin–orbit coupling, but for the values that name the coupling", "program": "dft", "known_error": "In our tests on 150 semiconductors to which it gave 1 to 4 eV, HSE06 missed the measured gap by 0.3 eV on average, and was up to about 1 eV too narrow in ionic ones."}, "notes": ["Whether the gap is direct is left open, since the calculated cell is nearly 4 copies of a smaller one, whose bands it folds together."], "structure": {"cell": {"a": 8.551, "c": 21.273}, "sites": [["Cs", "3a", 0, 0, 0], ["Cs", "9e", 0.5, 0, 0], ["Rb", "9d", 0.5, 0, 0.5], ["K", "3b", 0, 0, 0.5], ["H", "6c", 0, 0, 0.2446], ["H", "18h", 0.1638, 0.8362, 0.5767]], "relaxed_in": "r²SCAN+rVV10", "starting_structure": "a calculated one from the Alexandria database"}, "values": {"band_gap_eV": 3.33, "gap_type": null, "least_direct_gap_eV": null, "band_gap_with_spin_orbit_eV": 3.33}, "ground_state": {"method": "r²SCAN+rVV10", "program": "dft", "energy_above_hull_meV_per_atom": 12, "band_gap_eV": 2.66, "magnetic_order": "none"}, "notes_on_the_results": {"notes": ["Spin–orbit coupling doesn't change the gap in r²SCAN on this structure, and so is taken not to change HSE06's."]}, "run_times": {"this_property": ["HSE06 single point with band energies (16 atoms, 3×3×3 k-mesh, bands at 3 k-points): 9 s on 16 vCPUs (AMD EPYC).", "r²SCAN single point, 2 runs (16 atoms): 11 s (3×3×3 k-mesh) and 18 s (108 k-points) on 4 vCPUs (Intel Xeon).", "r²SCAN single point with band energies (16 atoms, 3×3×3 k-mesh, bands at 35 k-points): 12 s on 16 vCPUs (Intel Xeon).", "r²SCAN single point with band energies (16 atoms, 3×3×3 k-mesh, bands at 3 k-points): 8 s on 4 vCPUs (Intel Xeon).", "r²SCAN+SOC single point with band energies (16 atoms, 3×3×3 k-mesh, with a search for the band edges over many further k-points): 11 s on 16 vCPUs (Intel Xeon).", "Together these used 11 vCPU-minutes.", "Of these, the runs added for a study of the band edges with spin–orbit coupling (methods run: r²SCAN, r²SCAN+SOC) used 8.6 vCPU-minutes.", "A calculation may also rest on runs that weren't added for it."]}}